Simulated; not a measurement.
{"formula": "ScZrNiIr", "space_group": "F-43m", "property": "Bader charges", "method": {"name": "r²SCAN, with Bader's analysis of the density", "program": "our DFT code", "known_error": "In our tests on over 100 crystals, our DFT code's and VASP's mean charges of an element differed by 0.01 e in the median, and by about 0.3 e at most, in perchlorates, where our DFT code's match a calculation with all the electrons."}, "notes": ["A Bader charge is not an oxidation state: in a salt it's usually smaller, and in an alloy it also counts how the atoms share the space.", "Our own script averages the atoms' charges, and gives any maximum of the density on a bond between two like atoms of a non-metal or metalloid to those atoms.", "Electrons between the atoms, as in an electride, count as an atom's unless the density has a maximum there.", "The values leave out spin–orbit coupling."], "caution": "The crystal's structure or ground state is in some doubt; see the notes after the results.", "structure": {"cell": {"a": 6.444}, "sites": [["Sc", "4a", 0, 0, 0], ["Zr", "4b", 0.5, 0.5, 0.5], ["Ni", "4c", 0.25, 0.25, 0.25], ["Ir", "4d", 0.75, 0.75, 0.75]], "relaxed_in": "r²SCAN", "starting_structure": "a calculated one from the Alexandria database"}, "values": {"mean_charges_e": {"Sc": 1.59, "Zr": 1.6, "Ni": -0.9, "Ir": -2.29}, "mean_basin_volumes_Å3": {"Sc": 10.1, "Zr": 13.4, "Ni": 17.0, "Ir": 26.4}}, "ground_state": {"method": "r²SCAN", "program": "our DFT code", "energy_above_hull_meV_per_atom": 41, "magnetic_order": "antiferromagnetic"}, "notes_on_the_results": {"notes": ["The remaining notes are on the crystal's structure and ground state.", "Only some starts reach its moments, and DFT often gives such a metal moments that the real one lacks, so this one's may not be real."]}, "run_times": {"this_property": ["Our DFT code, r²SCAN single point with Bader charges (8 atoms, 1,728 k-points, spin-polarised): 55 s on 16 vCPUs (AMD EPYC)."]}}